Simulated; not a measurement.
{"formula": "As2Se5", "space_group": "Fdd2", "property": "refractive index and optical absorption", "method": {"name": "r²SCAN+rVV10 by independent particles, moved to HSE06's gap, without excitons, local fields, phonons or spin–orbit coupling", "program": "dft", "known_error": "In our tests on 54 crystals with direct gaps over 1.2 eV, it missed the refractive index measured below the gap by 3% on average, while Abbe numbers were about a quarter too high, and absorption near the edge was often only half the measured."}, "notes": ["The onsets share the error of HSE06's gap. In our tests on 150 semiconductors to which it gave 1 to 4 eV, HSE06 missed the measured gap by 0.3 eV on average, and was up to about 1 eV too narrow in ionic ones.", "Coordinates of k are in the reciprocal axes of the conventional cell.", "The remaining notes are on the crystal's structure and ground state.", "The gap in r²SCAN+rVV10 is typically 20 to 30% too narrow, by our tests."], "caution": "The crystal's structure or ground state is in some doubt; see the notes after the results.", "structure": {"cell": {"a": 11.791, "b": 21.686, "c": 6.703}, "sites": [["As", "16b", 0.1293, 0.1135, 0], ["Se", "8a", 0, 0, 0.2806], ["Se", "16b", 0.0682, 0.1075, 0.6579], ["Se", "16b", 0.0903, 0.2555, 0.3228]], "relaxed_in": "r²SCAN+rVV10", "starting_structure": "a calculated one from the Open Quantum Materials Database"}, "values": {"refractive_index_at_long_wavelengths": 2.6, "electronic_permittivity": 6.78, "refractive_index_at_589_nm": 2.91, "refractive_index_at_589_nm_by_polarisation": {"along a": 3.02, "along b": 2.83, "along c": 2.87}, "birefringence_at_long_wavelengths": 0.225, "birefringence_at_589_nm": 0.193, "abbe_number": null, "onset_of_direct_absorption_at_1_per_μm_eV": 2.52, "onset_above_band_gap_eV": 0.13, "onset_of_direct_absorption_at_10_per_μm_eV": 2.63, "direct_absorption_at_589_nm_per_μm": 0, "efficiency_of_an_ideal_solar_cell_0.5_μm_thick_by_direct_absorption_percent": 11.7}, "measured": ["Measured on As2Se5 (amorphous, glass): refractive index 2.653 (at 5000 nm)."], "ground_state": {"method": "r²SCAN+rVV10", "program": "dft", "energy_above_hull_meV_per_atom": 56, "magnetic_order": "none"}, "notes_on_the_results": {"notes": ["Every transition is moved up by 0.58 eV, which makes the least direct gap 2.46 eV, as in HSE06. The band gap in HSE06 is 2.39 eV, and without phonons nothing is absorbed between the two.", "The transition across r²SCAN+rVV10's least direct gap, at a point near k = (0, 0.52, 0.64), is forbidden or nearly so: its Kane energy 2|p|²/m is under 0.01 eV. The first transition at that point whose mean Kane energy is 1 eV or more lies 1.20 eV higher.", "The polarisations' onsets lie close together: their spread, from where one reaches 1 per μm to where all do, is 0.08 eV.", "Up to 9 eV, the mean ε₂, smoothed, has peaks of 9.5 at 4.1 eV and 6.2 at 7.9 eV.", "The mean index rises by 0.5663 from 656 to 486 nm, for an Abbe number of 3.4, which doesn't count, since the crystal absorbs at or near those wavelengths.", "Sunlight (AM1.5G) offers 7.7 mA/cm² above the band gap of 2.39 eV, of which a film 500 nm thick on a mirror, with no reflection at its front, absorbs 6.1 by direct transitions. With only the radiative loss of a perfect absorber with that gap, a film's efficiency would be 11.7%.", "The remaining notes are on the crystal's structure and ground state.", "Another structure of this formula, one built by analogy with a form of P₂Se₅, in space group P2_1/c, made of separate As₂Se₅ molecules, lies 9 meV per atom below the crystal."]}, "run_times": {"this_property": ["HSE06 single point with band energies (14 atoms, 24 k-points, bands at 5 k-points): 90 s on 16 vCPUs (AMD EPYC).", "r²SCAN+rVV10 single point with independent-particle optics, 2 runs (14 atoms, 48 k-points): 75 s (1 k-point for the optics, 27 empty bands) and 16 min (75 empty bands) on 4 vCPUs (AMD EPYC).", "Together these used 92 vCPU-minutes."]}}